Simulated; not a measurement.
{"case": "Se in place of As or P at the interface of In₀.₅Ga₀.₅As on InP(001)", "method": "The results below are calculated by density functional theory, and not measured. Each follows the name of its functional. The learned potential PET-MAD relaxed 72 starting structures. From its lowest and displacements of the best, r²SCAN in our DFT code (PAW, 500 eV, Gaussian smearing of 0.1 eV) relaxed 18 to 0.02 eV/Å on a shifted 3×3 k-mesh, and gave the listed sites' values on 7×7. The cell keeps the clean superlattice's size. HSE06, also in our DFT code, ran on the whole cell at r²SCAN's structures. Its value is its difference from r²SCAN on 2×2, added to r²SCAN's. Taking that on 2×2 with another shift instead moves the energies and shifts that are given by up to 0.01 eV. Band edges are the bulk crystal's in the same functional, placed in the cell by the potential at its atoms. For the lower density, only each region's lowest site, and any undistorted rival of a distorted one, were relaxed again by r²SCAN in a wider cell, with spin where they had it and values on 4×4. The meshes leave a change of under about 0.03 eV between the densities unresolved. A site has spin only where a moment is given. Nothing has spin–orbit coupling.", "check_against_measurements": "Eight partition energies, of B, P and As between Si or Ge and SiGe and of Be and Zn at junctions on GaAs and InP, were compared with values worked out from measured concentrations, after scaling to the measured alloy where that differed. r²SCAN had the preferred side right in all eight and missed them by 0.05 eV (root mean square), and HSE06 by 0.07 eV, against 0.12 eV for guessing no preference. Arsenic was tested only against Ge, and the values on Si are means over two ordered alloys, of which that with 25% Ge gave P no preference. No measurement tested the segregation energies to the interface itself, the shifts, the offsets, any interstitial, any other dopant or host, or any other sort of junction.", "numerical_checks": "In 13 cases at such junctions, r²SCAN single points in VASP came within 0.02 eV of our DFT code's for one segregation energy each and any shift, and a finer k-mesh moved those by up to 0.02 eV. A longer search found no lower site for that energy. In eight more, with Li, Na, Cu, Br, Tl, Pb, Sc and Cd, r²SCAN in VASP came within 0.03 eV.", "limits": "This is one ordered interface at 0 K, with one dopant atom in each cell. It has no steps, dislocations, vacancies, clusters or second phases, which can dominate a real sample, and nothing tests whether so much of the dopant would dissolve.", "interface": "Calculated figures here are r²SCAN's, unless another method is named. The cell is a coherent (001) superlattice of 28 Å of InP and 31 Å of In₀.₅Ga₀.₅As, in the zinc-blende structure, at r²SCAN's lattice constant of InP (a = 5.907 Å). The In₀.₅Ga₀.₅As is stretched by 0.3% in the plane. The In₀.₅Ga₀.₅As is an ordered stand-in for the random alloy, in which every As has two In and two Ga neighbours. Its cations have the CuAu order, along an axis in the interface's plane. At both interfaces the InP ends in In, which bonds to As. The atoms and the period were relaxed in r²SCAN from the ideal lattice's sites. No intermixed or stepped interface was tried, and there are no dislocations.", "definitions": "The segregation energy is that of the cell with Se on the lowest site found at the interface, less that with it on the lowest found in one side's interior, both in place of As or P. It is negative where the dopant prefers the interface, which reaches from about 5.4 Å under the boundary to 3.0 Å over it. The boundary is the height at which InP, below, meets In₀.₅Ga₀.₅As. The energies in sites count from that lowest site at the interface. Every cell is neutral and has one dopant, so in an interior too the dopants form a sheet. Its carriers can pass to the other side, 1 to 2 nm away, so that reference isn't a bulk crystal's at a set Fermi level. The shift is the rise that the dopant gives to the bands of In₀.₅Ga₀.₅As against those of InP, from the electrostatic potential at each side's deep atoms, followed along its slope to the boundary. Only one of the cell's two interfaces is doped. An offset is the edge of In₀.₅Ga₀.₅As less that of InP. Sites that replace different atoms are compared at the chemical potentials that the crystals InP, InAs and GaAs set. It wasn't tried in place of In or Ga or as an interstitial, where it may lie lower.", "dopant_density_in_1e14_per_cm2": 1.43, "segregation_energy_eV": {"from the interior of InP": {"r2SCAN": -0.06, "HSE06": -0.06}, "from the interior of In₀.₅Ga₀.₅As": {"r2SCAN": 0.0, "HSE06": 0.0}}, "band_offset_shift_eV": {"r2SCAN": null, "HSE06": null}, "lowest_site_at_the_interface": {"relaxed_in": "r2SCAN", "place": "the second atomic layer of InP", "sort": "in place of P", "height_over_the_boundary_A": -2.3, "neighbours": "4 In at 2.70 to 2.73 Å", "replaces_atom": 69}, "partition_energy_eV": {"inside In₀.₅Ga₀.₅As less inside InP": {"r2SCAN": -0.06, "HSE06": -0.06}}, "band_offsets_eV": {"r2SCAN": {"clean": {"valence": 0.36, "conduction": -0.4}}, "HSE06": {"clean": {"valence": 0.4, "conduction": -0.36}}}, "at_a_lower_density_in_r2SCAN": {"dopant_density_in_1e14_per_cm2": 0.72, "segregation_energy_eV": {"from the interior of InP": -0.05, "from the interior of In₀.₅Ga₀.₅As": -0.01}, "band_offset_shift_eV": null, "neighbours_at_the_interface": "4 In at 2.71 to 2.74 Å"}, "sites": [{"relaxed_in": "r2SCAN", "place": "the interior of InP", "sort": "in place of P", "height_over_the_boundary_A": -14.1, "neighbours": "4 In at 2.71 Å", "replaces_atom": 37, "counts_as_the_interface": false, "energy_eV": {"r2SCAN": 0.06, "HSE06": 0.06}}, {"relaxed_in": "r2SCAN", "place": "the sixth atomic layer of InP", "sort": "in place of P", "height_over_the_boundary_A": -8.2, "neighbours": "4 In at 2.71 Å", "replaces_atom": 53, "counts_as_the_interface": false, "energy_eV": {"r2SCAN": 0.05}}, {"relaxed_in": "r2SCAN", "place": "the fourth atomic layer of InP", "sort": "in place of P", "height_over_the_boundary_A": -5.2, "neighbours": "4 In at 2.70 to 2.72 Å", "replaces_atom": 61, "counts_as_the_interface": true, "energy_eV": {"r2SCAN": 0.03}, "band_offset_shift_eV": {"r2SCAN": null}}, {"relaxed_in": "r2SCAN", "place": "the second atomic layer of InP", "sort": "in place of P", "height_over_the_boundary_A": -2.3, "neighbours": "4 In at 2.70 to 2.73 Å", "replaces_atom": 69, "counts_as_the_interface": true, "energy_eV": {"r2SCAN": 0.0, "HSE06": 0.0}, "band_offset_shift_eV": {"r2SCAN": null, "HSE06": null}}, {"relaxed_in": "r2SCAN", "place": "the first atomic layer of In₀.₅Ga₀.₅As", "sort": "in place of As", "height_over_the_boundary_A": 0.8, "neighbours": "1 Ga at 2.59 Å and 3 In at 2.70 to 2.72 Å", "replaces_atom": 77, "counts_as_the_interface": true, "energy_eV": {"r2SCAN": 0.03, "HSE06": 0.03}, "band_offset_shift_eV": {"r2SCAN": null, "HSE06": null}}, {"relaxed_in": "r2SCAN", "place": "the interior of In₀.₅Ga₀.₅As", "sort": "in place of As", "height_over_the_boundary_A": 15.4, "neighbours": "2 Ga at 2.60 Å and 2 In at 2.71 Å", "replaces_atom": 117, "counts_as_the_interface": false, "energy_eV": {"r2SCAN": 0.0, "HSE06": 0.0}}], "change_in_an_electrons_potential_energy": {"about": "In r²SCAN, with the dopant on that lowest site: the median over the other atoms in slices of 4 Å, against the deep atoms of InP.", "height_over_the_boundary_A": [-26, -22, -19, -14, -10, -6, -2, 2, 6, 10, 14, 18, 22, 26, 29], "eV": [0.19, 0.14, 0.08, -0.01, -0.14, -0.29, -0.38, -0.16, 0.0, 0.11, 0.18, 0.22, 0.24, 0.23, 0.22]}, "why_null": ["For r²SCAN's shift, HSE06's shift, the lower density's shift and a shift in sites: the doped cell has a partly filled band or bent bands, so that the shift depends on where it's read."], "structures": {"about": "Cartesian positions in Å, both relaxed in r²SCAN. The doped one has the lowest site at the interface, and began from PET-MAD's relaxed structure. Atoms count from 1.", "cell": [[8.3534, 0.0, 0.0], [0.0, 8.3534, 0.0], [0.0, 0.0, 59.037]], "boundary_z": 28.12, "clean": ["In 0.000 0.000 0.768", "In 4.177 4.177 0.768", "In 4.176 0.000 0.716", "In 0.000 4.177 0.716", "P 2.101 0.021 2.221", "P 6.277 4.197 2.221", "P 6.252 -0.022 2.221", "P 2.076 4.154 2.221", "In 2.088 2.088 3.721", "In 6.265 6.264 3.720", "In 2.088 6.264 3.679", "In 6.265 2.088 3.679", "P 4.186 2.090 5.176", "P 0.010 6.267 5.176", "P 4.166 6.262 5.176", "P -0.011 2.085 5.176", "In 0.000 -0.001 6.656", "In 4.176 4.176 6.656", "In 4.176 -0.001 6.651", "In 0.000 4.176 6.650", "P 2.089 0.001 8.130", "P 6.266 4.178 8.130", "P 6.264 -0.003 8.130", "P 2.087 4.174 8.130", "In 2.088 2.087 9.609", "In 6.265 6.264 9.609", "In 2.088 6.264 9.604", "In 6.264 2.088 9.604", "P 4.177 2.088 11.083", "P 0.001 6.264 11.083", "P 4.175 6.264 11.083", "P -0.002 2.087 11.083", "In -0.001 -0.001 12.560", "In 4.176 4.176 12.560", "In 4.176 -0.001 12.560", "In 0.000 4.176 12.560", "P 2.088 -0.001 14.037", "P 6.264 4.176 14.037", "P 6.265 -0.001 14.037", "P 2.088 4.176 14.037", "In 2.088 2.088 15.514", "In 6.264 6.264 15.514", "In 2.088 6.264 15.514", "In 6.264 2.088 15.514", "P 4.176 2.087 16.990", "P -0.001 6.263 16.990", "P 4.176 6.265 16.990", "P 0.000 2.089 16.990", "In -0.001 -0.001 18.465", "In 4.176 4.176 18.465", "In 4.176 -0.001 18.469", "In -0.001 4.176 18.469", "P 2.085 -0.002 19.944", "P 6.262 4.175 19.944", "P 6.267 0.001 19.944", "P 2.090 4.178 19.944", "In 2.087 2.088 21.418", "In 6.264 6.265 21.418", "In 2.088 6.265 21.423", "In 6.264 2.088 21.423", "P 4.173 2.078 22.897", "P -0.004 6.255 22.897", "P 4.178 6.275 22.898", "P 0.002 2.098 22.898", "In -0.001 0.000 24.353", "In 4.175 4.177 24.353", "In 4.176 0.000 24.395", "In -0.001 4.177 24.395", "P 2.066 -0.012 25.853", "P 6.242 4.165 25.853", "P 6.285 0.013 25.853", "P 2.109 4.189 25.853", "In 2.088 2.089 27.306", "In 6.264 6.266 27.306", "In 2.088 6.266 27.358", "In 6.265 2.089 27.358", "As 4.150 1.977 28.914", "As -0.026 6.154 28.914", "As 4.202 6.379 28.914", "As 0.026 2.202 28.914", "In -0.002 0.001 30.340", "In 4.175 4.178 30.341", "Ga 4.175 0.001 30.397", "Ga -0.001 4.178 30.397", "As 2.157 -0.106 31.833", "As 6.334 4.071 31.833", "As 6.193 0.108 31.834", "As 2.017 4.284 31.834", "In 2.087 2.089 33.274", "In 6.263 6.266 33.274", "Ga 2.087 6.266 33.320", "Ga 6.264 2.090 33.320", "As 4.248 2.003 34.763", "As 0.071 6.180 34.763", "As 4.103 6.353 34.763", "As -0.073 2.176 34.763", "In -0.001 0.001 36.225", "In 4.175 4.178 36.225", "Ga 4.176 0.001 36.231", "Ga -0.001 4.178 36.231", "As 2.169 -0.085 37.693", "As 6.346 4.092 37.693", "As 6.182 0.087 37.693", "As 2.005 4.264 37.694", "In 2.087 2.089 39.156", "In 6.264 6.266 39.156", "Ga 2.087 6.266 39.161", "Ga 6.264 2.089 39.162", "As 4.258 2.006 40.624", "As 0.081 6.183 40.624", "As 4.094 6.350 40.624", "As -0.083 2.173 40.624", "In -0.001 0.001 42.090", "In 4.176 4.178 42.090", "Ga 4.175 0.001 42.090", "Ga -0.001 4.178 42.090", "As 2.171 -0.082 43.555", "As 6.347 4.094 43.555", "As 6.181 0.084 43.555", "As 2.004 4.261 43.555", "In 2.088 2.089 45.021", "In 6.264 6.266 45.021", "Ga 2.088 6.266 45.021", "Ga 6.265 2.089 45.021", "As 4.260 2.006 46.486", "As 0.083 6.183 46.486", "As 4.093 6.348 46.487", "As -0.084 2.171 46.487", "In -0.001 0.000 47.954", "In 4.176 4.177 47.954", "Ga 4.176 0.000 47.950", "Ga -0.001 4.177 47.950", "As 2.174 -0.081 49.417", "As 6.350 4.095 49.417", "As 6.178 0.083 49.417", "As 2.002 4.259 49.417", "In 2.088 2.089 50.886", "In 6.265 6.266 50.885", "Ga 2.088 6.265 50.879", "Ga 6.265 2.089 50.880", "As 4.263 2.015 52.348", "As 0.086 6.192 52.348", "As 4.090 6.338 52.348", "As -0.087 2.161 52.348", "In 0.000 0.000 53.837", "In 4.177 4.176 53.837", "Ga 4.176 0.000 53.791", "Ga 0.000 4.176 53.791", "As 2.195 -0.071 55.278", "As 6.372 4.106 55.278", "As 6.158 0.070 55.277", "As 1.981 4.247 55.277", "In 2.088 2.088 56.770", "In 6.265 6.265 56.770", "Ga 2.088 6.264 56.714", "Ga 6.265 2.088 56.714", "As 4.289 2.114 58.197", "As 0.112 6.291 58.197", "As 4.064 6.239 58.197", "As -0.112 2.062 58.197"], "doped": ["In 0.035 -0.032 0.873", "In 4.212 4.145 0.873", "In 4.212 -0.032 0.819", "In 0.035 4.145 0.819", "P 2.136 -0.009 2.322", "P 6.313 4.167 2.323", "P 6.287 -0.053 2.323", "P 2.111 4.124 2.323", "In 2.124 2.057 3.817", "In 6.301 6.234 3.818", "In 2.124 6.234 3.774", "In 6.301 2.057 3.775", "P 4.223 2.061 5.271", "P 0.047 6.238 5.270", "P 4.202 6.233 5.270", "P 0.026 2.055 5.270", "In 0.037 -0.030 6.745", "In 4.213 4.147 6.743", "In 4.213 -0.030 6.740", "In 0.038 4.147 6.738", "P 2.126 -0.027 8.217", "P 6.303 4.151 8.213", "P 6.301 -0.031 8.216", "P 2.124 4.145 8.216", "In 2.126 2.060 9.690", "In 6.303 6.235 9.688", "In 2.126 6.236 9.686", "In 6.303 2.062 9.683", "P 4.217 2.063 11.160", "P 0.038 6.236 11.161", "P 4.215 6.236 11.161", "P 0.036 2.062 11.161", "In 0.036 -0.027 12.629", "In 4.215 4.149 12.634", "In 4.218 -0.027 12.628", "In 0.039 4.149 12.635", "P 2.128 -0.025 14.096", "P 6.303 4.150 14.111", "P 6.304 -0.026 14.107", "P 2.128 4.150 14.110", "In 2.129 2.056 15.573", "In 6.304 6.240 15.580", "In 2.130 6.246 15.571", "In 6.305 2.061 15.581", "P 4.213 2.057 17.054", "P 0.045 6.245 17.049", "P 4.213 6.245 17.053", "P 0.045 2.058 17.051", "In 0.039 -0.026 18.528", "In 4.210 4.152 18.514", "In 4.221 -0.026 18.534", "In 0.051 4.153 18.511", "P 2.127 -0.027 20.010", "P 6.309 4.154 19.968", "P 6.310 -0.024 20.017", "P 2.130 4.153 20.006", "In 2.130 2.063 21.475", "In 6.308 6.219 21.459", "In 2.131 6.240 21.482", "In 6.310 2.087 21.458", "P 4.224 2.079 22.949", "P 0.036 6.210 22.962", "P 4.227 6.227 22.956", "P 0.039 2.095 22.958", "In -0.066 -0.022 24.352", "In 4.228 4.150 24.446", "In 4.319 -0.020 24.386", "In 0.028 4.150 24.492", "Se 2.104 -0.043 25.953", "P 6.282 4.134 25.954", "P 6.326 -0.017 25.966", "P 2.148 4.162 25.941", "In 2.118 2.169 27.518", "In 6.301 6.225 27.418", "In 2.116 6.125 27.582", "In 6.301 2.069 27.471", "As 4.206 1.942 29.054", "As -0.025 6.108 29.070", "As 4.261 6.341 29.059", "As 0.032 2.175 29.066", "In 0.032 -0.035 30.491", "In 4.222 4.141 30.506", "Ga 4.207 -0.036 30.556", "Ga 0.001 4.141 30.580", "As 2.188 -0.142 31.980", "As 6.351 4.025 32.022", "As 6.228 0.076 31.985", "As 2.048 4.251 31.972", "In 2.116 2.058 33.425", "In 6.290 6.235 33.436", "Ga 2.119 6.226 33.474", "Ga 6.285 2.045 33.499", "As 4.266 1.957 34.925", "As 0.103 6.143 34.913", "As 4.130 6.321 34.918", "As -0.040 2.136 34.918", "In 0.033 -0.038 36.380", "In 4.204 4.141 36.374", "Ga 4.194 -0.038 36.397", "Ga 0.031 4.140 36.384", "As 2.193 -0.126 37.856", "As 6.375 4.054 37.839", "As 6.212 0.050 37.840", "As 2.037 4.228 37.844", "In 2.116 2.054 39.306", "In 6.294 6.229 39.301", "Ga 2.115 6.226 39.316", "Ga 6.294 2.052 39.307", "As 4.288 1.969 40.768", "As 0.108 6.142 40.772", "As 4.125 6.312 40.769", "As -0.054 2.137 40.770", "In 0.029 -0.036 42.231", "In 4.208 4.140 42.232", "Ga 4.207 -0.036 42.232", "Ga 0.027 4.140 42.235", "As 2.201 -0.120 43.693", "As 6.377 4.056 43.697", "As 6.212 0.048 43.695", "As 2.035 4.224 43.693", "In 2.119 2.052 45.155", "In 6.296 6.230 45.157", "Ga 2.119 6.229 45.156", "Ga 6.295 2.052 45.158", "As 4.290 1.970 46.620", "As 0.114 6.147 46.620", "As 4.124 6.312 46.619", "As -0.052 2.135 46.620", "In 0.032 -0.035 48.084", "In 4.209 4.141 48.084", "Ga 4.208 -0.035 48.079", "Ga 0.032 4.141 48.079", "As 2.206 -0.117 49.545", "As 6.383 4.060 49.544", "As 6.211 0.047 49.544", "As 2.035 4.224 49.545", "In 2.121 2.054 51.009", "In 6.298 6.230 51.008", "Ga 2.121 6.231 51.003", "Ga 6.298 2.053 51.003", "As 4.296 1.982 52.469", "As 0.119 6.159 52.469", "As 4.124 6.303 52.469", "As -0.053 2.127 52.469", "In 0.034 -0.034 53.954", "In 4.211 4.143 53.954", "Ga 4.210 -0.034 53.908", "Ga 0.034 4.143 53.907", "As 2.229 -0.103 55.393", "As 6.406 4.073 55.392", "As 6.192 0.037 55.393", "As 2.015 4.213 55.392", "In 2.123 2.055 56.882", "In 6.300 6.232 56.882", "Ga 2.123 6.232 56.824", "Ga 6.300 2.055 56.824", "As 4.324 2.083 58.305", "As 0.147 6.259 58.306", "As 4.099 6.206 58.306", "As -0.078 2.030 58.306"]}, "run_times": ["r²SCAN relaxation in our DFT code, 19 runs (160 atoms): 236 to 1,068 s each on 16 vCPUs (AMD EPYC).", "search of the dopant's sites with the learned potential PET-MAD (160 atoms): 108 s on 16 vCPUs (Intel Xeon).", "r²SCAN single point in our DFT code, 12 runs (2 to 160 atoms): 6 to 224 s each on 16 vCPUs (AMD EPYC).", "r²SCAN single point in our DFT code, 13 runs (160 atoms): 253 to 879 s each on 32 vCPUs (AMD EPYC).", "HSE06 single point in our DFT code, 10 runs (160 atoms): 180 to 260 s each on 32 vCPUs (AMD EPYC).", "HSE06 single point in our DFT code, 2 runs (2 atoms): 7 to 9 s each on 16 vCPUs (AMD EPYC).", "r²SCAN relaxation in our DFT code, 4 runs (320 atoms): 201 to 665 s each on 32 vCPUs (AMD EPYC).", "r²SCAN single point in our DFT code, 4 runs (320 atoms): 320 to 844 s each on 60 vCPUs (AMD EPYC, Intel Xeon).", "r²SCAN band edges of a bulk crystal in our DFT code, 4 runs (2 to 8 atoms): 5 to 19 s each on 16 vCPUs (AMD EPYC).", "HSE06 band edges of a bulk crystal in our DFT code, 2 runs (2 to 8 atoms): 9 to 37 s each on 16 vCPUs (AMD EPYC)."]}